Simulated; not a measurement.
{"formula": "PbTe", "space_group": "P6_3/mmc", "property": "relaxed structure and formation energy", "method": {"name": "r²SCAN+rVV10", "program": "dft"}, "notes": ["A learned potential took the relaxation's first steps, and DFT finished it. No distortion of lower symmetry was looked for, except any that an order of spins or orbitals brings, so the crystal may be unstable against one.", "The values with spin–orbit coupling rest on a further run, with no atom moved. All the others leave it out. In our tests on four compounds of Pb, formation energies lay 0.12 eV per atom below measured enthalpies on average without the coupling, and 0.03 below with it.", "The hull is built from a list of measured and predicted phases of these elements, in the same method. Most of those were relaxed by a learned potential and then loosely by DFT, which in a few left the potential's cell as it was.", "Without spin–orbit coupling, which lowers free atoms of Tl, Pb, Bi and Po, the cohesive energy is too high.", "The formation energy is relative to fcc Pb and trigonal Te.", "Its two gaps alone don't show whether spin–orbit coupling has inverted the bands.", "Without spin–orbit coupling, the gap in r²SCAN+rVV10 of a compound of Pb, Bi or Po can be far wider than the real one, as it is in PbTe and Bi₂Te₃.", "With spin–orbit coupling a gap in r²SCAN+rVV10 is usually too narrow, unless the bands are inverted, so it needn't be nearer the real one than the gap without."], "structure": {"cell": {"a": 5.467, "c": 6.524}, "sites": [["Pb", "2c", "1/3", "2/3", 0.25], ["Te", "2d", "1/3", "2/3", 0.75]], "relaxed_in": "r²SCAN+rVV10", "before_relaxation": {"source": "a calculated one from the Alexandria database", "space_group": "P6_3/mmc", "cell": {"a": 5.526, "c": 6.597}, "sites": [["Pb", "2c", "1/3", "2/3", 0.25], ["Te", "2d", "1/3", "2/3", 0.75]]}}, "values": {"formation_energy_eV_per_atom": -0.318, "energy_above_hull_meV_per_atom": 171, "cohesive_energy_eV_per_atom": 3.12, "band_gap_eV": 1.28, "gap_is_direct": false, "least_direct_gap_eV": 1.35, "density_g_per_cm3": 6.58, "volume_Å3_per_atom": 42.21, "magnetic_order": "none", "formation_energy_with_spin_orbit_eV_per_atom": -0.238, "band_gap_with_spin_orbit_eV": 0.33, "least_direct_gap_with_spin_orbit_eV": 0.33, "dimensions_of_bonding": 3, "is_polar": false, "nearest_neighbours_Å": {"Pb–Te": 3.16}, "neighbours": {"Pb": "5 Te (3 at 3.16 and 2 at 3.26 Å) [PbTe₅ trigonal bipyramid]", "Te": "5 Pb (3 at 3.16 and 2 at 3.26 Å)"}, "lowest_mixture_of_other_formulas": [{"formula": "PbTe2", "space_group": "I4/mcm", "share_of_atoms": 0.75, "formation_energy_eV_per_atom": -0.276, "structure_is_by_analogy": true}, {"formula": "Pb", "share_of_atoms": 0.25}], "energy_above_that_mixture_meV_per_atom": -111}, "measured": ["Measured on PbTe (Fm-3m): band gap 0.26 eV.", "Measured on PbTe (Fm-3m): band gap 0.3 eV (298 K).", "Measured on PbTe (Fm-3m): band gap 0.31 eV (direct).", "Measured on PbTe (Fm-3m): cohesive energy 465 kJ/mol (heats of formation).", "Measured on PbTe (altaite, Fm-3m): density 8.164 g/cm³ (293 K).", "Measured on PbTe (NaCl-type, Fm-3m): density 8.219 g/cm³.", "Measured on PbTe (Fm-3m): density 8.16 g/cm³ (given as specific gravity).", "Measured on PbTe (cubic, Fm-3m): formation enthalpy -70.8 kJ/mol.", "Measured on PbTe (cubic, Fm-3m): formation enthalpy -68.6 kJ/mol, or -0.355 eV/atom (298 K).", "Measured on PbTe (Fm-3m): formation enthalpy -70.6 kJ/mol (at 298 K).", "Measured on PbTe (rocksalt, Fm-3m): smallest direct gap 0.32 eV (300 K).", "Measured on TePb (Fm-3m): volume 33.36 Å³/atom (120 K, diffraction).", "Measured on TePb (Fm-3m): volume 33.60 Å³/atom (diffraction).", "Measured on TePb (Fm-3m): volume 33.61 Å³/atom (298 K, diffraction)."], "notes_on_the_results": {"notes": ["Through its 5 Te, Pb shares edges with 6 Pb, and corners with 8 Pb (Pb–Te–Pb 120 to 180°).", "The crystal lies 171 meV per atom above another structure of this formula, a measured one (COD 9011358) in space group Fm-3m. That structure has a formation energy of −0.489 eV per atom and 34.2 Å³ per atom, and is listed with 2 atoms in its primitive cell. On its own mesh of k-points, that structure's gap is 1.0 eV in r²SCAN+rVV10.", "No moments survive from a start with parallel spins.", "The band gap is indirect, from H to a point near k = (0.13, 0.08, 0). The least direct gap lies at H. Here k is in the reciprocal axes of the conventional cell."], "on_the_method": {"known_error": "On compounds with a large volume per atom in our tests, it missed measured formation enthalpies by 0.06 eV per atom and volumes by 1.7% on average. Its competing phases and elements may have used any of our builds. Put on one zero, their energies agreed within 0.13 meV per atom in nine of ten, but about one magnetic run in fifty ended in another state."}}, "run_times": {"relaxation_and_ground_state": ["The learned potential PET-MAD, first guess at the structure, which DFT may not use (4 atoms): 12 s on 4 vCPUs (AMD EPYC).", "r²SCAN+rVV10 single point, 2 runs (4 atoms): 3 s (48 k-points) and 4 s (4×4×4 k-mesh, spin-polarised) on 4 vCPUs (AMD EPYC).", "r²SCAN+rVV10 relaxation, 2 runs (4 atoms): 6 s (4×4×4 k-mesh, 5 steps) and 9 s (294 k-points, 4 steps) on 4 vCPUs (AMD EPYC).", "r²SCAN+rVV10 single point with band energies, 3 runs (4 atoms, 100 k-points): from 4 s (bands at 12 k-points) to 8 s (bands at 60 k-points) on 4 vCPUs (AMD EPYC), summing to 18 s.", "r²SCAN+rVV10+SOC single point with band energies (4 atoms, 48 k-points, bands at 10 k-points): 6 s on 4 vCPUs (AMD EPYC).", "r²SCAN+rVV10+SOC single point with band energies (4 atoms, 48 k-points, with a search for the band edges over many further k-points): 3 s on 16 vCPUs (AMD EPYC).", "Together these used 4.7 vCPU-minutes."]}}